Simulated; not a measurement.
{"material": "amorphous SiO₂/largely crystalline HfO₂ with an oxide layer of 75% Ga and 25% Tl", "family": "dipole layers between amorphous silica and largely crystalline hafnia", "design": {"dopant": "Tl", "codopant": "Ga", "share": 75}, "added_cations_1e14_per_cm2": {"Ga": 5.44, "Tl": 1.81}, "method": "Learned potentials made this structure. NEP89 quenched the two films, and PET-MAD relaxed them, and then, with every mass set to 25 u, melted the middle of the stack at 5000 K, held it at 3200 K for 4.5 ps, cooled it to 1400 K in 9 ps and then to 100 K, and relaxed it. r²SCAN at 500 eV (PAW, Γ point, dipole correction) then relaxed it for up to 12 steps, towards 0.12 eV/Å. Atoms tagged 0 stayed where the potentials put them, and those tagged 2 moved as one body. The undoped stacks' and crystalline oxides' values were calculated beforehand in the DFT code, with the same PAW files. A threshold shift is the vacuum step of a blank, which is the same stack with a layer of HfO₂, less this stack's.", "check_against_measurements": "This method missed its check: for six elements, differences between mean shifts were 0.32 V off, where 0.25 was allowed and predicting no change gives 0.44. That supports a large change's direction, and not its size. The other quantities are unchecked. No measured shift was compared for Ga. No measured shift was compared for Tl.", "limits": "There is no silicon channel, gate metal or fixed charge, and the layer was put at the interface by hand. The potentials have no explicit long-range electrostatics. PET-MAD's energies favour large dipoles more than r²SCAN's do, so it probably exaggerates differences between layers. The slab's free faces can set its gap. The melt's height is fixed by an assumed volume for each oxide, which the added thickness mostly repeats.", "note": "This is one small glass. Its step scatters from glass to glass by 0.6 to 1.2 V, depending on the layer, so only the mean of many is a prediction. A state's shares are as the DFT code divides it among the atoms, and another division would give other shares.", "zero_of_the_shifts": "The blank only adds HfO₂ to HfO₂, which should shift nothing, yet its vacuum step lies 0.26 ± 0.05 V from that of the stack with no layer, for an unknown cause. So the zero of these shifts is unsure by about that much, and those from the blank were mostly more negative than the measured ones.", "threshold_shift_of_all_cells_V": {"mean": -0.435, "standard_error": 0.077, "cells": 125, "mean_from_the_stack_with_no_layer": -0.174}, "r2SCAN": {"vacuum_step_hafnia_less_silica_eV": -2.551, "slab_gap_eV": 3.019, "highest_filled_state_shares": {"Si": 0.04, "O": 0.63, "Hf": 0.0, "Tl": 0.33, "Ga": 0.01}, "lowest_empty_state_shares": {"Si": 0.0, "O": 0.4, "Hf": 0.59, "Tl": 0.0, "Ga": 0.01}, "threshold_shift_V": 0.246, "largest_force_left_eV_per_angstrom": 0.31, "dopants": {"Ga": {"effective_coordination_number": 4.01, "oxygen_bond_angstrom": 1.85, "share_of_its_oxygens_on_Si": 0.32, "share_of_its_oxygens_on_Hf": 0.58}, "Tl": {"effective_coordination_number": 2.71, "oxygen_bond_angstrom": 2.681, "share_of_its_oxygens_on_Si": 0.8, "share_of_its_oxygens_on_Hf": 0.0}}, "Si_O_Si_bridges": 41, "oxygens_on_one_Si": 15, "O_O_bonds": 0}, "structure_from_the_learned_potentials": {"cell_angstrom": [10.5, 10.5, 29.0], "elements": "Si O Si Si Si O O Si O O Si O O O O O Si O Si O O O O Si O Si Si O O O O Si O O O Si Si Si O O O Si Si Si Si O Si O O O O O O Si O O Si O O O O O O O O O Si O O Si O O Hf Hf O O O O Hf O Hf O O O O O O O Hf O O O O Hf Hf O O O Hf Hf O O Hf Hf O O O Hf O O O O O O O Hf Hf O Hf O O O O O O O O Hf O Hf O Hf Hf O O Hf O Hf O Hf O Hf Hf O Tl O O O Tl O O Ga O O Ga Ga Ga Ga Ga O O O", "tags": "000101000001100001110101011000110100001110110110101011000011010011101011212221211122111211212222122122212211221122212211112211121211211221221111111111111111111111", "positions_angstrom": [[4.517, 4.554, 6.332], [3.075, 4.313, 7.026], [4.161, 9.939, 6.35], [7.53, 9.75, 12.065], [8.043, 7.101, 6.415], [4.026, 0.378, 10.409], [4.951, 3.144, 5.676], [3.866, 0.668, 8.83], [1.1, 3.578, 8.693], [8.564, 9.489, 8.781], [5.426, 1.963, 6.693], [8.755, 0.127, 11.347], [5.153, 9.773, 16.096], [9.339, 2.092, 8.421], [1.422, 2.11, 6.585], [8.844, 5.83, 5.819], [1.598, 0.598, 7.166], [6.18, 10.354, 11.464], [6.391, 3.091, 14.865], [7.911, 8.42, 11.127], [9.036, 8.365, 6.477], [3.615, 5.867, 11.439], [6.899, 2.22, 7.259], [2.276, 4.376, 14.51], [2.257, 0.732, 8.644], [4.962, 6.717, 11.058], [9.024, 9.336, 10.331], [7.51, 6.721, 7.913], [4.508, 1.939, 8.047], [8.569, 0.456, 6.524], [1.741, 9.704, 12.466], [0.667, 8.509, 12.176], [5.689, 4.797, 7.439], [1.575, 4.537, 12.861], [2.621, 10.382, 6.13], [6.006, 6.187, 8.212], [9.541, 4.578, 6.534], [8.461, 1.982, 7.04], [4.246, 9.551, 12.89], [5.684, 6.044, 9.769], [10.494, 8.769, 10.704], [9.264, 9.726, 7.314], [2.373, 5.886, 12.469], [2.837, 9.608, 13.667], [1.624, 3.633, 7.14], [5.134, 2.058, 15.164], [3.541, 1.83, 15.137], [5.227, 0.574, 5.878], [5.99, 6.689, 12.262], [0.638, 4.596, 6.275], [1.428, 7.092, 11.995], [5.017, 7.252, 7.491], [2.852, 0.432, 14.578], [4.712, 9.733, 11.329], [9.304, 4.631, 8.168], [4.519, 5.859, 5.342], [5.155, 7.275, 5.864], [0.322, 10.137, 7.358], [0.635, 9.398, 16.546], [7.702, 2.161, 14.724], [6.736, 7.377, 5.48], [5.253, 7.215, 14.921], [4.384, 8.617, 5.443], [4.37, 9.854, 7.989], [10.241, 8.44, 13.505], [9.74, 3.583, 10.602], [4.474, 9.472, 17.551], [8.979, 3.137, 6.018], [4.576, 8.262, 10.667], [10.008, 3.449, 9.053], [6.06, 4.113, 13.654], [2.852, 1.781, 16.605], [3.682, 2.953, 22.138], [2.064, 6.714, 19.552], [8.925, 1.542, 21.653], [3.684, 1.581, 23.613], [1.934, 4.071, 21.836], [3.651, 2.611, 20.009], [0.183, 2.957, 22.134], [7.166, 2.808, 19.97], [5.393, 1.556, 19.51], [7.441, 9.574, 13.631], [5.43, 1.543, 21.652], [3.679, 6.841, 23.584], [4.259, 0.278, 18.497], [0.728, 8.24, 19.892], [2.05, 6.214, 17.53], [1.937, 9.328, 21.824], [5.343, 6.855, 19.423], [5.337, 3.059, 18.105], [7.182, 4.402, 23.657], [8.894, 5.187, 17.463], [3.678, 4.399, 23.658], [0.185, 8.211, 22.105], [5.43, 5.549, 23.222], [8.93, 4.068, 21.842], [0.224, 5.6, 19.373], [3.688, 9.637, 23.643], [8.935, 0.287, 23.23], [7.677, 9.136, 18.27], [5.43, 4.069, 21.846], [0.184, 4.402, 23.651], [7.185, 8.208, 22.109], [3.724, 4.292, 17.92], [0.181, 6.841, 23.576], [5.428, 6.796, 21.63], [1.769, 3.601, 18.2], [8.865, 6.402, 19.511], [5.439, 9.326, 21.827], [1.934, 6.801, 21.626], [3.264, 8.453, 17.258], [3.668, 7.929, 20.027], [7.179, 1.583, 23.614], [0.186, 9.639, 23.643], [0.184, 1.582, 23.604], [8.742, 1.496, 19.545], [3.686, 8.209, 22.106], [7.179, 6.842, 23.585], [6.648, 8.779, 15.245], [5.613, 8.613, 18.367], [1.356, 0.4, 18.433], [7.863, 10.147, 16.44], [8.926, 6.798, 21.627], [7.189, 9.638, 23.648], [7.293, 7.886, 19.996], [3.691, 5.386, 19.644], [9.308, 7.849, 18.28], [1.934, 5.549, 23.215], [8.457, 2.338, 17.701], [7.179, 2.955, 22.139], [0.004, 2.549, 20.014], [7.213, 3.919, 17.966], [8.932, 5.549, 23.217], [9.352, 10.266, 18.877], [2.42, 8.357, 14.647], [5.437, 0.287, 23.231], [1.938, 1.545, 21.651], [0.496, 4.996, 17.215], [8.934, 9.326, 21.825], [1.937, 0.287, 23.228], [6.982, 0.314, 19.342], [1.813, 1.991, 19.446], [3.62, 6.831, 15.983], [4.82, 6.068, 17.547], [8.781, 5.635, 11.532], [2.914, 2.928, 14.142], [3.399, 4.682, 15.944], [7.037, 5.47, 19.28], [10.488, 2.254, 12.563], [7.807, 6.643, 14.42], [2.915, 5.953, 14.067], [8.552, 6.462, 16.047], [10.404, 1.512, 15.776], [10.384, 6.709, 15.953], [1.306, 0.701, 16.516], [0.299, 9.225, 18.4], [8.644, 1.286, 16.011], [0.547, 8.212, 15.137], [6.221, 5.907, 13.867], [0.938, 4.296, 15.434], [7.356, 7.666, 16.778], [6.676, 4.138, 16.107]]}, "structure_after_r2SCAN": {"cell_angstrom": [10.5, 10.5, 29.0], "elements": "Si O Si Si Si O O Si O O Si O O O O O Si O Si O O O O Si O Si Si O O O O Si O O O Si Si Si O O O Si Si Si Si O Si O O O O O O Si O O Si O O O O O O O O O Si O O Si O O Hf Hf O O O O Hf O Hf O O O O O O O Hf O O O O Hf Hf O O O Hf Hf O O Hf Hf O O O Hf O O O O O O O Hf Hf O Hf O O O O O O O O Hf O Hf O Hf Hf O O Hf O Hf O Hf O Hf Hf O Tl O O O Tl O O Ga O O Ga Ga Ga Ga Ga O O O", "tags": "000101000001100001110101011000110100001110110110101011000011010011101011212221211122111211212222122122212211221122212211112211121211211221221111111111111111111111", "positions_angstrom": [[4.517, 4.554, 6.332], [3.075, 4.313, 7.026], [4.161, 9.939, 6.35], [7.647, 9.891, 11.97], [8.043, 7.101, 6.415], [4.08, 0.467, 10.412], [4.951, 3.144, 5.676], [3.866, 0.668, 8.83], [1.1, 3.578, 8.693], [8.564, 9.489, 8.781], [5.426, 1.963, 6.693], [8.778, 0.349, 11.218], [4.796, 10.205, 15.987], [9.339, 2.092, 8.421], [1.422, 2.11, 6.585], [8.844, 5.83, 5.819], [1.598, 0.598, 7.166], [6.318, 10.194, 11.137], [6.378, 3.629, 14.72], [8.286, 8.528, 11.254], [9.036, 8.365, 6.477], [3.647, 5.993, 11.445], [6.899, 2.22, 7.259], [2.31, 4.85, 14.491], [2.257, 0.732, 8.644], [4.957, 6.852, 10.986], [9.169, 9.533, 10.285], [7.51, 6.721, 7.913], [4.508, 1.939, 8.047], [8.569, 0.456, 6.524], [2.011, 9.975, 12.274], [0.85, 8.875, 12.008], [5.689, 4.797, 7.439], [1.524, 4.94, 12.88], [2.621, 10.382, 6.13], [6.006, 6.187, 8.212], [9.541, 4.578, 6.534], [8.461, 1.982, 7.04], [4.477, 9.59, 12.808], [5.699, 6.069, 9.776], [10.719, 9.195, 10.54], [9.264, 9.726, 7.314], [2.378, 6.211, 12.4], [3.075, 9.975, 13.496], [1.624, 3.633, 7.14], [5.21, 2.535, 15.116], [3.638, 2.236, 14.904], [5.227, 0.574, 5.878], [5.994, 7.09, 12.161], [0.638, 4.596, 6.275], [1.497, 7.409, 11.825], [5.017, 7.252, 7.491], [3.243, 0.978, 13.967], [4.796, 9.74, 11.193], [9.304, 4.631, 8.168], [4.519, 5.859, 5.342], [5.155, 7.275, 5.864], [0.322, 10.137, 7.358], [0.59, 9.953, 16.368], [7.722, 2.766, 14.508], [6.736, 7.377, 5.48], [5.354, 7.664, 14.861], [4.384, 8.617, 5.443], [4.37, 9.854, 7.989], [10.429, 8.914, 13.346], [9.768, 3.603, 10.605], [4.311, 10.002, 17.539], [8.979, 3.137, 6.018], [4.447, 8.326, 10.496], [10.008, 3.449, 9.053], [5.953, 4.608, 13.52], [2.849, 1.972, 16.289], [3.73, 3.616, 21.978], [2.178, 7.531, 19.3], [8.973, 2.205, 21.493], [3.732, 2.244, 23.452], [1.982, 4.734, 21.676], [3.682, 3.283, 19.841], [0.231, 3.619, 21.973], [7.203, 3.45, 19.817], [5.415, 2.166, 19.363], [7.428, 9.963, 13.538], [5.478, 2.205, 21.492], [3.728, 7.504, 23.423], [4.204, 0.845, 18.467], [0.731, 8.921, 19.747], [2.165, 6.637, 17.416], [1.985, 9.991, 21.664], [5.416, 7.476, 19.295], [5.352, 3.662, 17.978], [7.23, 5.064, 23.497], [8.899, 5.826, 17.361], [3.727, 5.062, 23.498], [0.233, 8.874, 21.944], [5.478, 6.212, 23.062], [8.978, 4.731, 21.681], [0.291, 6.29, 19.205], [3.736, 10.3, 23.482], [8.983, 0.949, 23.07], [7.665, 9.783, 18.099], [5.478, 4.732, 21.686], [0.232, 5.064, 23.491], [7.233, 8.87, 21.948], [3.721, 4.91, 17.909], [0.229, 7.504, 23.416], [5.476, 7.459, 21.47], [1.821, 4.076, 18.032], [8.911, 7.037, 19.356], [5.487, 9.988, 21.667], [1.982, 7.464, 21.466], [3.117, 8.884, 17.451], [3.775, 8.644, 19.917], [7.227, 2.246, 23.454], [0.234, 10.302, 23.482], [0.232, 2.245, 23.443], [8.762, 2.142, 19.38], [3.734, 8.871, 21.946], [7.227, 7.504, 23.425], [6.45, 9.449, 15.154], [5.622, 9.212, 18.165], [1.323, 0.979, 18.284], [7.556, 10.889, 16.331], [8.974, 7.46, 21.467], [7.237, 10.301, 23.488], [7.317, 8.536, 19.832], [3.703, 6.097, 19.565], [9.298, 8.501, 18.134], [1.982, 6.212, 23.055], [8.456, 2.988, 17.544], [7.227, 3.618, 21.979], [0.051, 3.146, 19.847], [7.205, 4.562, 17.809], [8.98, 6.212, 23.057], [9.328, 10.944, 18.593], [2.565, 8.922, 14.664], [5.485, 0.95, 23.071], [1.986, 2.208, 21.491], [0.507, 5.55, 17.149], [8.982, 9.989, 21.665], [1.986, 0.95, 23.068], [7.006, 0.942, 19.241], [1.854, 2.532, 19.317], [3.677, 7.319, 15.877], [4.908, 6.623, 17.454], [8.737, 5.683, 11.536], [3.015, 3.461, 14.084], [3.489, 5.206, 15.872], [7.07, 6.105, 19.172], [10.817, 2.381, 12.391], [8.017, 6.804, 14.217], [2.89, 6.441, 14.001], [8.635, 7.048, 15.853], [10.308, 2.019, 15.581], [10.491, 7.261, 15.879], [1.188, 1.256, 16.376], [0.258, 9.831, 18.22], [8.55, 1.911, 15.863], [0.664, 8.728, 14.998], [6.317, 6.374, 13.782], [0.997, 4.765, 15.436], [7.462, 8.344, 16.481], [6.683, 4.685, 15.953]]}, "run_times": ["melt and quench of 2 cells with the learned potential PET-MAD, 64 runs (162 atoms): 3,101 to 7,456 s each on 4 vCPUs (AMD EPYC, Intel Xeon).", "r²SCAN relaxation, 126 runs (162 atoms): 112 to 1,014 s each on 16 vCPUs (AMD EPYC, Intel Xeon).", "HSE06 single point, 4 runs (162 atoms): 435 to 557 s each on 16 vCPUs (AMD EPYC)."]}